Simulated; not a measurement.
{"formula": "Sr2FeAlO5", "space_group": "Cmc2_1", "property": "effective masses", "method": {"name": "r²SCAN+U without spin–orbit coupling or phonons, as the bare bands' conductivity masses, averaged over each edge's carriers at 300 K", "program": "The DFT code and BoltzTraP2 26.3.1"}, "notes": ["A carrier's mass is the harmonic mean over directions.", "The distance to the next band is the least at one k-point, among the states within 0.1 eV of the edge.", "The masses are averaged over magnetic domains.", "The moments are held in their order, which a real crystal may have lost at 300 K. Another order, even of nearly the same energy, can halve or double a heavy mass.", "Values are capped at 50 mₑ. A heavier mass is only rough, and the interpolation's noise can make it far too light.", "These masses can depend strongly on the U, and with the same U two codes differed by a quarter in one of our tests. Real carriers in such a crystal may hop as small polarons, which are left out.", "The remaining notes are on the crystal's structure and ground state.", "In our tests on oxides, the gap in r²SCAN with a U missed measured ones by 0.5 eV on average, and was about as often too wide as too narrow.", "r²SCAN+U can choose the wrong magnetic order, or give one to a crystal that really has none."], "caution": "Some of these results are doubtful; see the notes after them.", "values": {"electron_mass_mₑ": 6.0, "electron_masses_by_direction_mₑ": {"along a": 2.9, "along c": 7.5, "along b": "over 50"}, "electron_density_of_states_mass_mₑ": 5.9, "effective_density_of_conduction_states_at_300_K_per_cm3": 3.6e+20, "distance_to_the_next_conduction_band_of_its_spin_eV": 0.0, "hole_mass_mₑ": 4.5, "hole_masses_by_direction_mₑ": {"along a": 2.2, "along c": 7.1, "along b": 14}, "hole_density_of_states_mass_mₑ": 6.3, "effective_density_of_valence_states_at_300_K_per_cm3": 4e+20, "distance_to_the_next_valence_band_of_its_spin_eV": 0.0}, "structure": {"cell": {"a": 3.205, "b": 14.14, "c": 10.3}, "sites": [["Sr", "4a", 0, 0.1095, 0], ["Sr", "4a", 0, 0.1336, 0.3684], ["Fe", "4a", 0, 0.2176, 0.6547], ["Al", "4a", 0, 0.4416, 0.2344], ["O", "4a", 0, 0.0488, 0.6555], ["O", "4a", 0, 0.2893, 0.0326], ["O", "4a", 0, 0.3191, 0.2858], ["O", "4a", 0, 0.3487, 0.6774], ["O", "4a", 0, 0.4994, 0.3838]], "relaxed_in": "r²SCAN+U (U = 2.5 eV on Fe)", "starting_structure": "a calculated one from the Alexandria database"}, "ground_state": {"method": "r²SCAN+U", "program": "dft", "energy_above_hull_meV_per_atom": 90, "magnetic_order": "antiferromagnetic"}, "notes_on_the_results": {"notes": ["Electrons: 2.87 mₑ along a, 7.45 along c and 57 along b, with a harmonic mean of 5.99. Their density-of-states mass, with all bands and valleys, is 5.89 mₑ. At the edge's own wavevector, the next band of its spin lies 0.13 eV higher. Among the states within 0.1 eV of the edge, that vertical distance falls to zero.", "The magnetic cell is twice as large as the crystal's primitive cell. That folds the bands, so the next band can be the same one, brought from another wavevector."], "on_the_method": {"known_error": "We have no test on magnets or on bands as narrow as its electrons' and holes', whose masses depend strongly on the functional and the U, and whose real carriers often hop as small polarons."}}, "run_times": {"this_property": ["r²SCAN+U single point with band energies, 5 runs (36 atoms, 96 k-points, spin-polarised): from 1.8 min (bands at 42 k-points) to 7.0 min (bands at 320 k-points) on 16 vCPUs (AMD EPYC), summing to 24 min.", "BoltzTraP2, band interpolation and Boltzmann transport (36 atoms, 20 bands, 445 irreducible k-points): 5 s on 4 vCPUs (AMD EPYC).", "Together these used 6.5 vCPU-hours."]}}